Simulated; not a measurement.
{"formula": "Ba2MnTeSe2", "space_group": "Pnma", "property": "electric field gradients and quadrupole couplings", "method": {"name": "r²SCAN+rVV10", "program": "dft", "known_error": "In our tests on 74 crystals, none a known magnet or with a U, 83 quadrupole couplings lay typically 10% from the measured ones, but small ones can be far off, and in four salts with nearly degenerate d orbitals Fe's Mössbauer splittings were mostly 1.6 to 3 times too large."}, "notes": ["The gradients are for atoms at rest. Vzz is the tensor's principal value of largest size. A coupling is the size of eQVzz/h, for the isotope's tabulated quadrupole moment Q (Stone, IAEA, INDC(NDS)-0833, 2021). A site's number counts its element's sites in the structure's order.", "Spin–orbit coupling is left out, which can move the gradients at and beside Te. In our tests it moved some heavy elements' by next to nothing, and Bi's in Bi₂Se₃ by over half.", "The gradients are those of the magnetic state, whose order, uneven filling of the orbitals or slight distortion can give a site a gradient or an asymmetry that the structure's symmetry forbids. Where it makes a site's atoms differ, the largest is given. An NQR line leaves out the hyperfine field of that order, which would split it.", "The remaining notes are on the crystal's structure and ground state.", "Without a U, the gap in r²SCAN+rVV10 of a compound with moments on an open d shell can be several times too narrow.", "r²SCAN+rVV10 can choose the wrong magnetic order, or give one to a crystal that really has none."], "caution": "Some of these results are doubtful; see the notes after them.", "values": {"sites": {"Ba1": {"Vzz_1e21_V_per_m2": -4.54, "asymmetry": 0.34, "isotope": "137Ba", "quadrupole_coupling_size_MHz": 25.9, "highest_NQR_line_MHz": 13.2}, "Ba2": {"Vzz_1e21_V_per_m2": 3.88, "asymmetry": 0.91, "isotope": "137Ba", "quadrupole_coupling_size_MHz": 22.2, "highest_NQR_line_MHz": 12.5}, "Mn": {"Vzz_1e21_V_per_m2": -1.85, "asymmetry": 0.18, "Vzz_axis": "at 31° to its shortest bond (to Se)", "isotope": "55Mn", "quadrupole_coupling_size_MHz": 14.8, "highest_NQR_line_MHz": 4.4}, "Te": {"Vzz_1e21_V_per_m2": -12.9, "asymmetry": 0.71}, "Se1": {"Vzz_1e21_V_per_m2": 5.02, "asymmetry": 0.54}, "Se2": {"Vzz_1e21_V_per_m2": 4.66, "asymmetry": 0.22}}}, "structure": {"cell": {"a": 9.248, "b": 4.597, "c": 18.074}, "sites": [["Ba", "4c", 0.0826, 0.25, 0.2122], ["Ba", "4c", 0.2274, 0.25, 0.9573], ["Mn", "4c", 0.1354, 0.25, 0.6371], ["Te", "4c", 0.0034, 0.25, 0.4016], ["Se", "4c", 0.1823, 0.25, 0.7734], ["Se", "4c", 0.3768, 0.25, 0.5733]], "relaxed_in": "r²SCAN+rVV10", "starting_structure": "a calculated one from the Materials Project"}, "ground_state": {"method": "r²SCAN+rVV10", "program": "dft", "energy_above_hull_meV_per_atom": 0, "magnetic_order": "antiferromagnetic"}, "notes_on_the_results": {"notes": ["By Löwdin's projections, Mn's d orbitals hold 5.40 electrons, and dxy + dx²−y² − (dxz + dyz)/2 − dz² is −0.02, with z along the axis of Vzz. These counts move charge from anions to cations, so they compare only between sites with like neighbours, and to about 0.03 electron. A positive imbalance makes Vzz more positive, but uneven p orbitals, which aren't counted, often outweigh it.", "Where the asymmetry is near 1, Vzz's sign and axis say little."]}, "run_times": {"this_property": ["r²SCAN+rVV10 single point with electric field gradients (48 atoms, 24 k-points, spin-polarised): 6.3 min on 16 vCPUs (AMD EPYC).", "r²SCAN+rVV10 single point (48 atoms, 24 k-points, spin-polarised): 8.5 min on 16 vCPUs (AMD EPYC).", "Together these used 4.0 vCPU-hours."]}}